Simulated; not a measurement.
{"formula": "Hf3TaGa2", "space_group": "Fmm2", "property": "electric field gradients and quadrupole couplings", "method": {"name": "r²SCAN", "program": "dft", "known_error": "In our tests on 74 crystals, 83 quadrupole couplings of various elements lay typically 10% from the measured ones, and within 25% four times in five, though small ones can be far off."}, "notes": ["The gradients are for atoms at rest. Vzz is the tensor's principal value of largest size. A coupling is the size of eQVzz/h, for the isotope's tabulated quadrupole moment Q (Stone, IAEA, INDC(NDS)-0833, 2021). A site's number counts its element's sites in the structure's order.", "Spin–orbit coupling is left out, which can move the gradients at and beside Hf and Ta. In our tests it moved some heavy elements' by next to nothing, and Bi's in Bi₂Se₃ by over half."], "caution": "Some of these results are doubtful; see the notes after them.", "structure": {"cell": {"a": 5.202, "b": 9.236, "c": 9.361}, "sites": [["Hf", "4a", 0, 0, 0], ["Hf", "8c", 0, 0.1554, 0.3471], ["Ta", "4a", 0, 0, 0.6959], ["Ga", "8b", 0.25, 0.25, 0.0999]], "relaxed_in": "r²SCAN", "starting_structure": "a calculated one from the Open Quantum Materials Database"}, "values": {"sites": {"Hf1": {"Vzz_1e21_V_per_m2": -5.26, "asymmetry": 0.25, "isotope": "177Hf", "quadrupole_coupling_size_MHz": 429, "highest_NQR_line_MHz": 91.4}, "Hf2": {"Vzz_1e21_V_per_m2": -11.4, "asymmetry": 0.94, "isotope": "177Hf", "quadrupole_coupling_size_MHz": 930, "highest_NQR_line_MHz": 180}, "Ta": {"Vzz_1e21_V_per_m2": -9.66, "asymmetry": 0.81, "isotope": "181Ta", "quadrupole_coupling_size_MHz": 741, "highest_NQR_line_MHz": 147}, "Ga": {"Vzz_1e21_V_per_m2": 7.02, "asymmetry": 0.03, "Vzz_axis": "along a (towards a neighbouring Ga)", "isotope": "69Ga", "quadrupole_coupling_size_MHz": 29.0, "highest_NQR_line_MHz": 14.5}}}, "ground_state": {"method": "r²SCAN", "program": "dft", "energy_above_hull_meV_per_atom": 19, "magnetic_order": "none"}, "notes_on_the_results": {"notes": ["Among the atoms of Ga, Vzz lies along 2 different directions.", "By Löwdin's projections, Ga's p orbital along the axis of Vzz holds 0.74 electrons, and the two across it 0.97 each on average. These counts move charge from anions to cations, so they compare only between sites with like neighbours, and to about 0.03 electron. In our tests such counts followed large changes of a gradient, but not always those of about 10%.", "At Hf1, Hf2 and Ta, a coarser mesh of k-points may change the gradient by up to a quarter, or by 0.04 × 10²¹ V/m² where it is small.", "Where the asymmetry is near 1, Vzz's sign and axis say little."]}, "run_times": {"this_property": ["r²SCAN single point with electric field gradients (6 atoms, 16×16×16 k-mesh): 42 s on 16 vCPUs (AMD EPYC).", "r²SCAN single point with electric field gradients (6 atoms, 12×12×12 k-mesh): 82 s on 4 vCPUs (AMD EPYC).", "r²SCAN single point (6 atoms, 768 k-points): 59 s on 4 vCPUs (AMD EPYC).", "Together these used 21 vCPU-minutes."]}}